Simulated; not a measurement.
{"series": "Fluorite oxides with 4 La on cation sites, 2 Ti on cation sites and 2 anion vacancies, in a cell of 32 formula units, stress-free", "what_changes": "the host", "about": "These values are gathered from the members' own records, and the series may have further members that aren't given here. A pair of members is compared in the methods that have both. The methods disagree on it if two put it in opposite orders, each by more than any stated margin, and it's otherwise too close to tell if one is within that margin. Signs are counted likewise. A percentage is null where the mean size is within the margin. Agreement between methods doesn't show that they're right.", "quantities": [{"quantity": "the monoclinic (P2₁/c) phase's energy over the polar phase's, in meV per formula unit", "methods_and_checks": ["DFT, from structures that the learned potential PET-MAD proposed. Each semilocal functional has its own relaxations, and any other method is a single point on those of r²SCAN+rVV10. The nearest checks against measurements follow, for r²SCAN+rVV10. The tetragonal phase's energy over the monoclinic's at 0 K, against the heats of that change in hot HfO2 and ZrO2: 28% too high on 2 values (mark 30%); the change is 98% off. This missed our marks. Whether the dopants with which one lab found a high remanent polarisation (Y, La, Sr, Ba, Nd, Sm and Er) favour polar over monoclinic HfO2, at 6.25%, more than those with a low one (Al, Ga, In, Mg, Co and Ni): 42 of 42 pairs go the right way. This met our marks. The order within either group wasn't tested. Which way HfO2's phases move with more Y, Sr, Ba, Mg or Ce, against experiment: 5 of 6 go the right way. This met our marks. The wrong one is Mg's."], "members": [{"member": "Hf0.5Zr0.5O2", "r²SCAN": -12.5, "PBEsol": -12.3, "LDA": -2.5, "HSE06": -20.3}, {"member": "HfO2", "note": "Its own record lists a doubt. The cell that is listed as the polar phase is strongly distorted, and lies 31% of the way to the tetragonal phase.", "r²SCAN": -12.8, "PBEsol": -16.6, "LDA": -8.6, "HSE06": -21.7}, {"member": "ZrO2", "note": "The polar phase isn't kept in PBEsol and LDA. Its own record lists a doubt. The cell that is listed as the polar phase is strongly distorted, and lies 42% of the way to the tetragonal phase.", "r²SCAN": -11.6, "HSE06": -21.8}]}, {"quantity": "the tetragonal (P4₂/nmc) phase's energy over the polar phase's, in meV per formula unit", "methods_and_checks": ["DFT, from structures that the learned potential PET-MAD proposed. Each semilocal functional has its own relaxations, and any other method is a single point on those of r²SCAN+rVV10. The nearest checks against measurements follow, for r²SCAN+rVV10. The tetragonal phase's energy over the monoclinic's at 0 K, against the heats of that change in hot HfO2 and ZrO2: 28% too high on 2 values (mark 30%); the change is 98% off. This missed our marks. Whether the dopants with which one lab found a high remanent polarisation (Y, La, Sr, Ba, Nd, Sm and Er) favour polar over monoclinic HfO2, at 6.25%, more than those with a low one (Al, Ga, In, Mg, Co and Ni): 42 of 42 pairs go the right way. This met our marks. The order within either group wasn't tested. Which way HfO2's phases move with more Y, Sr, Ba, Mg or Ce, against experiment: 5 of 6 go the right way. This met our marks. The wrong one is Mg's."], "members": [{"member": "Hf0.5Zr0.5O2", "note": "Its own record lists a doubt. The cell that is listed as tetragonal is so only on average. It has distorted with the cell's own period, and only 36% of the Hf and Zr that could have eight bonds keep them. An undistorted tetragonal phase would lie higher.", "r²SCAN": -25.6, "PBEsol": -30.3, "LDA": -40.4, "HSE06": -28.1}, {"member": "HfO2", "note": "Its own record lists a doubt. The cell that is listed as the polar phase is strongly distorted, and lies 31% of the way to the tetragonal phase. The cell that is listed as tetragonal is so only on average. It has distorted with the cell's own period, and only 31% of the Hf and Zr that could have eight bonds keep them. An undistorted tetragonal phase would lie higher.", "r²SCAN": -16.3, "PBEsol": -26.1, "LDA": -35.3, "HSE06": -22.4}, {"member": "ZrO2", "note": "The polar phase isn't kept in PBEsol and LDA. Its own record lists a doubt. The cell that is listed as the polar phase is strongly distorted, and lies 42% of the way to the tetragonal phase. The cell that is listed as tetragonal is so only on average. It has distorted with the cell's own period, and only 46% of the Hf and Zr that could have eight bonds keep them. An undistorted tetragonal phase would lie higher.", "r²SCAN": -29.6, "HSE06": -30.6}]}, {"quantity": "the polar phase's gap, in eV", "methods_and_checks": ["DFT, from structures that the learned potential PET-MAD proposed. Each semilocal functional has its own relaxations, and any other method is a single point on those of r²SCAN+rVV10. The gap counts a defect's level. The nearest checks against measurements follow. The HSE06 gap, against a film of Hf0.5Zr0.5O2: 6% too high on 1 value (mark 10%). This met our marks."], "members": [{"member": "Hf0.5Zr0.5O2", "r²SCAN+rVV10": 3.15, "r²SCAN": 3.14, "PBEsol": 2.77, "LDA": 2.77, "HSE06": 4.42}, {"member": "HfO2", "note": "Its own record lists a doubt. The cell that is listed as the polar phase is strongly distorted, and lies 31% of the way to the tetragonal phase.", "r²SCAN+rVV10": 3.3, "r²SCAN": 3.33, "PBEsol": 2.93, "LDA": 2.92, "HSE06": 4.58}, {"member": "ZrO2", "note": "The polar phase isn't kept in PBEsol and LDA. Its own record lists a doubt. The cell that is listed as the polar phase is strongly distorted, and lies 42% of the way to the tetragonal phase.", "r²SCAN+rVV10": 3.28, "r²SCAN": 3.28, "HSE06": 4.5}], "agreement": {"margin": 0.03, "all methods": {"on_each_member's_sign": {"agree": 3, "disagree": 0}, "on_each_pair's_order": {"agree": 2, "disagree": 0, "too_close_to_tell": 1}}, "r²SCAN against r²SCAN+rVV10": {"on_each_member's_sign": {"agree": 3, "disagree": 0}, "on_each_pair's_order": {"agree": 2, "disagree": 0, "too_close_to_tell": 1}, "mean_difference": 0.00667, "mean_absolute_difference_as_percent_of_the_mean_size": 0.4, "mean_absolute_difference_in_changes_between_members_as_percent_of_their_mean_size": 26.7}, "HSE06 against r²SCAN+rVV10": {"on_each_member's_sign": {"agree": 3, "disagree": 0}, "on_each_pair's_order": {"agree": 2, "disagree": 0, "too_close_to_tell": 1}, "mean_difference": 1.26, "mean_absolute_difference_as_percent_of_the_mean_size": 38.7, "mean_absolute_difference_in_changes_between_members_as_percent_of_their_mean_size": 40.0}, "PBEsol against r²SCAN+rVV10": {"on_each_member's_sign": {"agree": 2, "disagree": 0}, "on_each_pair's_order": {"agree": 1, "disagree": 0}, "mean_difference": -0.375, "mean_absolute_difference_as_percent_of_the_mean_size": 11.6, "mean_absolute_difference_in_changes_between_members_as_percent_of_their_mean_size": 6.7}, "LDA against r²SCAN+rVV10": {"on_each_member's_sign": {"agree": 2, "disagree": 0}, "on_each_pair's_order": {"agree": 1, "disagree": 0}, "mean_difference": -0.38, "mean_absolute_difference_as_percent_of_the_mean_size": 11.8, "mean_absolute_difference_in_changes_between_members_as_percent_of_their_mean_size": 0.0}}}, {"quantity": "the barrier to uniform reversal across the cation planes, in meV per formula unit", "methods_and_checks": ["DFT, from structures that the learned potential PET-MAD proposed. Each semilocal functional has its own relaxations, and any other method is a single point on those of r²SCAN+rVV10. A barrier is its top over the starting state, so it leaves out the larger climb from any lower structure on the way. Barriers have no measured values. The nearest checks against measurements follow, for r²SCAN+rVV10. The steepest slope of a uniform reversal's energy against its polarisation, on the route where it's least, against the coercive fields along c of (111) HfO2 films with Ce, Y or Zr: 7.7 times as large on 5 values (mark 50%). This missed our marks. Films switch by nuclei and moving walls."], "members": [{"member": "Hf0.5Zr0.5O2", "note": "Its own record lists a doubt. On the route across the cation planes, in r²SCAN+rVV10, r²SCAN, PBEsol and LDA, an atom ends on another site than its own, as when it fills a vacancy. That hop is part of the route's energies and of the charge that it moves.", "r²SCAN+rVV10": 180.5, "r²SCAN": 188.3, "PBEsol": 175.7, "LDA": 178.1, "HSE06": 200.0}, {"member": "HfO2", "note": "Its own record lists a doubt. The cell that is listed as the polar phase is strongly distorted, and lies 31% of the way to the tetragonal phase. In LDA, the reversed state of the route across the cation planes distorted past our own limits for counting it as that phase, or changed its variant. On the route across the cation planes, in r²SCAN+rVV10, r²SCAN and PBEsol, an atom ends on another site than its own, as when it fills a vacancy. That hop is part of the route's energies and of the charge that it moves.", "r²SCAN": 240.6, "PBEsol": 214.9, "HSE06": 257.7}, {"member": "ZrO2", "note": "No value, as the reversed state relaxed to a structure nearer to the tetragonal phase."}]}, {"quantity": "the barrier on the lowest free path found, in meV per formula unit", "methods_and_checks": ["DFT, from structures that the learned potential PET-MAD proposed. Each semilocal functional has its own relaxations, and any other method is a single point on those of r²SCAN+rVV10. A barrier is its top over the starting state, so it leaves out the larger climb from any lower structure on the way. On a free path the rows of atoms needn't reverse in step, so its barrier depends on the cell's size. The main method is r²SCAN+rVV10. The other methods have only the saddle that is highest in the main one. Barriers have no measured values. The nearest checks against measurements follow, for r²SCAN+rVV10. The steepest slope of a uniform reversal's energy against its polarisation, on the route where it's least, against the coercive fields along c of (111) HfO2 films with Ce, Y or Zr: 7.7 times as large on 5 values (mark 50%). This missed our marks. Films switch by nuclei and moving walls."], "members": [{"member": "Hf0.5Zr0.5O2", "note": "Not every route had a reversed state to search towards. The free path began as the route with the layers changing roles. Its own record lists a doubt. On the route with the layers changing roles, in r²SCAN+rVV10 and LDA, an atom ends on another site than its own, as when it fills a vacancy. That hop is part of the route's energies and of the charge that it moves.", "r²SCAN+rVV10": 36.2, "r²SCAN": 38.9, "PBEsol": 36.1, "LDA": 33.7, "HSE06": 41.8}, {"member": "HfO2", "note": "Its rows are in step at its top. Not every route had a reversed state to search towards. Its own record lists a doubt. The cell that is listed as the polar phase is strongly distorted, and lies 31% of the way to the tetragonal phase. In r²SCAN no saddle was found near the free path's top, so it has no value there.", "PBEsol": 17.2, "LDA": 14.3, "HSE06": 23.2}, {"member": "ZrO2", "note": "No value, for a reason that its own record gives."}]}, {"quantity": "the polarisation that reverses across the cation planes, in μC/cm²", "methods_and_checks": ["DFT, from structures that the learned potential PET-MAD proposed. Each semilocal functional has its own relaxations, and any other method is a single point on those of r²SCAN+rVV10. The nearest checks against measurements follow, for r²SCAN+rVV10. The polarisation by the tetragonal route, against spontaneous ones inferred from Y-doped HfO2 films: 12% off on 3 values (mark 20%). This met our marks. That polarisation, against √3 times the remanent one of (111) HfO2 films with Ce, Y or Zr: 2.1 times as large on 5 values (mark 20%); the changes are 46% off; 2 of 2 go the right way. This missed our marks. A remanent value counts only the part of a film that is polar and switches."], "members": [{"member": "Hf0.5Zr0.5O2", "note": "Its own record lists a doubt. On the route across the cation planes, in r²SCAN+rVV10, r²SCAN, PBEsol and LDA, an atom ends on another site than its own, as when it fills a vacancy. That hop is part of the route's energies and of the charge that it moves.", "r²SCAN+rVV10": 74.7, "r²SCAN": 75.4, "PBEsol": 75.0, "LDA": 76.8}, {"member": "HfO2", "note": "Its own record lists a doubt. The cell that is listed as the polar phase is strongly distorted, and lies 31% of the way to the tetragonal phase. In LDA, the reversed state of the route across the cation planes distorted past our own limits for counting it as that phase, or changed its variant. On the route across the cation planes, in r²SCAN+rVV10, r²SCAN and PBEsol, an atom ends on another site than its own, as when it fills a vacancy. That hop is part of the route's energies and of the charge that it moves.", "r²SCAN": 83.0, "PBEsol": 80.7}, {"member": "ZrO2", "note": "No value, as the reversed state relaxed to a structure nearer to the tetragonal phase."}]}]}